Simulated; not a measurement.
{"formula": "CsPmCdTe3", "space_group": "Cmcm", "property": "refractive index and optical absorption", "method": {"name": "r²SCAN+rVV10 by independent particles, moved to HSE06's gap, without excitons, local fields, phonons or spin–orbit coupling", "program": "our DFT code", "known_error": "We have no test with 4f electrons held in the core, and in our tests on 54 other crystals with direct gaps over 1.2 eV, it missed the refractive index measured below the gap by 3% on average."}, "notes": ["If p, d or f levels of Te form a band edge, spin–orbit coupling mixes them, which can brighten a weak or forbidden transition, though not one that parity forbids, and can shrink the spread between polarisations. The 4f electrons of Pm are held in the core, so every transition from or to them is missing, and the real crystal can absorb light below these onsets.", "The onsets share the error of HSE06's gap. In our tests on six semiconductors with 4f electrons in the core, HSE06's gap was narrower than the measured one, mostly an edge of absorption, by 0.35 eV on average and by up to 0.6.", "The remaining notes are on the crystal's structure and ground state.", "Pm is calculated as trivalent, with its 4f electrons held in the core, so their moment and levels are left out. Its PAW file is pslibrary's, regenerated with an added f projector that was set by agreement with VASP.", "The gap in r²SCAN+rVV10 is typically 20 to 30% too narrow, by our tests.", "With spin–orbit coupling a gap in r²SCAN+rVV10 is usually too narrow, so it needn't be nearer the real one than the gap without.", "The ground state's values with spin–orbit coupling are our DFT code's without it, plus the changes that VASP finds in r²SCAN, since our DFT code can't add it with our PAW files that hold 4f electrons in the core."], "caution": "Some of these results are doubtful; see the notes after them.", "values": {"refractive_index_at_long_wavelengths": 2.55, "electronic_permittivity": 6.48, "refractive_index_at_589_nm": 2.86, "refractive_index_at_589_nm_by_polarisation": {"along a": 2.99, "along b": 2.68, "along c": 2.91}, "birefringence_at_long_wavelengths": 0.153, "birefringence_at_589_nm": 0.308, "abbe_number": null, "onset_of_direct_absorption_at_1_per_μm_eV": 2.29, "onset_above_band_gap_eV": 0.14, "onset_of_direct_absorption_at_10_per_μm_eV": 2.77, "direct_absorption_at_589_nm_per_μm": 0, "efficiency_of_an_ideal_solar_cell_0.5_μm_thick_by_direct_absorption_percent": 15.4}, "structure": {"cell": {"a": 4.564, "b": 16.717, "c": 11.952}, "sites": [["Cs", "4c", 0, 0.2523, 0.25], ["Pm", "4a", 0, 0, 0], ["Cd", "4c", 0, 0.5401, 0.25], ["Te", "4c", 0, 0.935, 0.25], ["Te", "8f", 0, 0.3727, 0.5501]], "relaxed_in": "r²SCAN+rVV10", "starting_structure": "a guess, made by putting other elements into another crystal's structure, and relaxing or resizing it with learned potentials"}, "ground_state": {"method": "r²SCAN+rVV10", "program": "our DFT code", "energy_above_hull_meV_per_atom": 0, "magnetic_order_without_4f_moments": "none"}, "notes_on_the_results": {"notes": ["Every transition is moved up by 0.38 eV, which makes the least direct gap 2.22 eV, as in HSE06. The band gap in HSE06 is 2.15 eV, and without phonons nothing is absorbed between the two.", "The transition across r²SCAN+rVV10's least direct gap, at Γ, is weak: its Kane energy 2|p|²/m is 0.06 eV, as a mean over polarisations (0.19 along a, 0.00 along b and 0.00 along c). The first transition at that point whose mean Kane energy is 1 eV or more lies 0.24 eV higher.", "Some polarisation reaches 1 per μm at 2.27 eV, and at 2.83 eV all of them do, a spread of 0.56 eV. By axis, it is first reached at 2.27 eV along a, 2.46 eV along b and 2.83 eV along c.", "Up to 9 eV, the mean ε₂, smoothed by 0.1 eV, has peaks of 10 at 3.6 eV, 8.9 at 4.4 eV and 9.0 at 5.0 eV.", "The mean index rises by 0.3361 from 656 to 486 nm, for an Abbe number of 5.6, which doesn't count, since the crystal absorbs at or near those wavelengths.", "Sunlight (AM1.5G) offers 11.6 mA/cm² above the band gap of 2.15 eV, of which a film 500 nm thick on a mirror, with no reflection at its front, absorbs 9.1 by direct transitions. With only the radiative loss of a perfect absorber with that gap, a film's efficiency would be 15.4%.", "Spin–orbit coupling, which is left out, narrows the least direct gap by an estimated 0.24 eV, and may move the onsets by as much. The absorption at 589 nm could then be much stronger.", "The remaining notes are on the crystal's structure and ground state.", "The ground state's band edges weren't searched for again with spin–orbit coupling, so its gap with that may be too wide."]}, "run_times": {"this_property": ["Our DFT code, HSE06 single point with band energies (12 atoms, 24 k-points, bands at 3 k-points): 5.4 min on 16 vCPUs (Intel Xeon).", "Our DFT code, r²SCAN+rVV10 single point with independent-particle optics (12 atoms, 48 k-points, 24-point k-mesh for the optics, 175 bands, k·p interpolation between the k-points): 4.2 min on 4 vCPUs (Intel Xeon).", "Our DFT code, r²SCAN+rVV10 single point with independent-particle optics (12 atoms, 48 k-points, 1 k-point for the optics, 36 empty bands): 90 s on 4 vCPUs (Intel Xeon).", "Together these used 1.8 vCPU-hours."]}}